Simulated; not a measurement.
{"pair": "Se–Hg", "atomic_numbers": [34, 80], "series": ["Short-range repulsion between Se and another atom", "Short-range repulsion between Hg and another atom"], "about": "The energy of two neutral atoms as they're pushed together, over that of the separate atoms in the same method. It sets how an ion scatters and slows in plasma etching, sputtering and implantation. Each value is that of the lowest electronic state found with the nuclei at rest. A real collision can be too fast to stay in that state, and can eject electrons, and in a solid the neighbours change the last few eV.", "method": "All-electron calculations in PySCF, spin-unrestricted, with scalar relativity (spin-free X2C), Gaussian nuclei, density fitting and no spin–orbit coupling. The basis is Dyall's uncontracted all-electron triple-zeta one, to which we added even-tempered diffuse functions, and d and f functions in its gaps. It has no counterpoise correction. Of the functionals, r²SCAN is the main one, and only ωB97M-V has a term for dispersion.", "search": "At each distance r²SCAN searched the spins and the numbers of filled σ, π, δ and φ orbitals, in the like double-zeta basis, with real orbitals and the symmetry C2v. It moved one electron at a time, tried the neighbouring distances' configurations and orbitals, and tried opposite spins on the two atoms. The other methods ranked up to twelve of its configurations within 2 eV of its lowest, in that basis. Its own lowest few and each of theirs were then run in the triple-zeta basis, where each method gives its lowest. They all start from r²SCAN's orbitals, so they can miss a state that it puts higher or lacks, as where Hartree–Fock would part the two spins further, or slide into another of the same symmetry. No solution's stability was tested, so one may be a saddle point, and too high. For each free atom, up to eight within 2 eV were run in every method. A d-block atom was also run from every high-spin filling of its s and d orbitals, and of their hybrids. Under about 100 eV, Hartree–Fock then made a like search of its own for the pair, and gives the lower of its two results. MP2 and CCSD(T) weren't run on that search's states.", "correlated_methods": "CCSD(T) is unrestricted MP2 in the triple-zeta basis, plus the difference between CCSD(T) and MP2 in the double-zeta one, without its highest empty orbitals. For the pair it's the lowest over the configurations that are lowest in r²SCAN, ωB97M-V or MP2. A run with an amplitude over 0.6 has broken down, and isn't counted, for the pair or for an atom. CCSD(T) also needs the same Hartree–Fock determinant in both bases. So under 100 eV it isn't given where a jump in the difference between their MP2 correlation energies suggests otherwise, as at about 0.2% of points. MP2 and CCSD(T) correlate the outer 18 of the 114 electrons, and are given only at distances where a gap still lies between those and the rest. In MP2 tests of four heavy pairs that freeze shallow shells, that raised the repulsion by up to 4% at 20 to 110 eV, and by up to 16% at a few eV.", "formulas": "ZBL, Kr–C and Molière aren't calculations of this pair. They're the general screened Coulomb formulas that simulators of sputtering and implantation use, with the last two on Firsov's screening length, as in SDTrimSP's manual (Mutzke et al., report IPP 2019-02).", "numerical_checks": "A sample of 89 pairs was searched again, about twice as widely. Atoms with open d shells are the hardest to search, and there is one such atom in 39 of those pairs, and two in 14. Of the sample's 1845 distances, the second search was over 0.05 eV lower at 5 (at worst by 0.08 eV, for Mg–La at 2.2 Å, or 4% of its energy of 2.11 eV), and the first at 4 (at worst by 0.12 eV, for Br–Zr at 2 Å, or 7.1% of its energy of -1.67 eV). At 24 test geometries of 12 pairs, a much finer grid, exact integrals on the same density, and dropping fewer nearly dependent functions each moved r²SCAN's repulsion by at most 0.004 eV, and at most 0.7%.", "lab_check": "This sort of pair hasn't been checked against measurements, which we have only for pairs of noble gases. Pairs of noble gases missed our check against 26 curves of 14 pairs, which were fitted to the scattering of fast beams between 1954 and 1974, and mostly come from one review (Leonas, Sov. Phys. Usp. 15, 266 (1973)). At the middles of those curves, from 0.4 to 78 eV, r²SCAN's closest approach is off by a mean 5.4% (the mark was 5%, the signed mean is +3.7% and the worst 13%), CCSD(T)'s by 5.4% and the ZBL formula's by 9.7%. In its changes between pairs, of a mean 0.61 Å, r²SCAN is off by 21% (the mark was a third), with the right sign in 219 of the 222 over 0.1 Å.", "free_atoms_in_r²SCAN": {"Se": {"spin": 2, "highest_filled_level_eV": -5.98}, "Hg": {"spin": 0, "highest_filled_level_eV": -7.01}}, "energies_eV": [{"distance_Å": 0.35, "r²SCAN": 9329.1, "LDA": 9307.1, "PBE0": 9323.5, "ωB97M-V": 9328.3, "Hartree–Fock": 9337.1, "ZBL": 10171.2, "Kr–C": 9148.6, "Molière": 10437.5}, {"distance_Å": 0.4, "r²SCAN": 6434.5, "LDA": 6416.4, "PBE0": 6430.3, "ωB97M-V": 6434.2, "Hartree–Fock": 6442.3, "ZBL": 7000.0, "Kr–C": 6236.7, "Molière": 7443.2}, {"distance_Å": 0.45, "r²SCAN": 4544.3, "LDA": 4528.7, "PBE0": 4541.0, "ωB97M-V": 4544.3, "Hartree–Fock": 4552.1, "ZBL": 4954.1, "Kr–C": 4367.1, "Molière": 5419.8}, {"distance_Å": 0.5, "r²SCAN": 3237.3, "LDA": 3224.2, "PBE0": 3234.5, "ωB97M-V": 3237.1, "Hartree–Fock": 3242.8, "MP2": 3239.6, "CCSD(T)": 3240.2, "ZBL": 3586.4, "Kr–C": 3126.4, "Molière": 4007.5}, {"distance_Å": 0.6, "r²SCAN": 1716.8, "LDA": 1708.1, "PBE0": 1715.3, "ωB97M-V": 1716.8, "Hartree–Fock": 1719.2, "MP2": 1717.6, "CCSD(T)": 1717.9, "ZBL": 1981.0, "Kr–C": 1689.1, "Molière": 2263.6}, {"distance_Å": 0.7, "r²SCAN": 985.9, "LDA": 979.2, "PBE0": 985.2, "ωB97M-V": 986.3, "Hartree–Fock": 988.9, "MP2": 987.4, "CCSD(T)": 987.7, "ZBL": 1153.5, "Kr–C": 962.4, "Molière": 1318.1}, {"distance_Å": 0.8, "r²SCAN": 596.0, "LDA": 590.2, "PBE0": 595.6, "ωB97M-V": 596.5, "Hartree–Fock": 600.9, "MP2": 597.5, "CCSD(T)": 598.3, "ZBL": 698.6, "Kr–C": 569.6, "Molière": 784.1}, {"distance_Å": 0.9, "r²SCAN": 366.0, "LDA": 361.4, "PBE0": 365.8, "ωB97M-V": 366.5, "Hartree–Fock": 370.3, "MP2": 367.5, "CCSD(T)": 368.3, "ZBL": 436.5, "Kr–C": 346.6, "Molière": 473.9}, {"distance_Å": 1.0, "r²SCAN": 226.0, "LDA": 222.5, "PBE0": 226.1, "ωB97M-V": 226.6, "Hartree–Fock": 229.6, "MP2": 227.1, "CCSD(T)": 227.9, "ZBL": 279.9, "Kr–C": 215.2, "Molière": 290.1}, {"distance_Å": 1.1, "r²SCAN": 141.1, "LDA": 138.2, "PBE0": 141.2, "ωB97M-V": 141.5, "Hartree–Fock": 144.1, "MP2": 141.6, "CCSD(T)": 142.4, "ZBL": 183.7, "Kr–C": 135.6, "Molière": 179.3}, {"distance_Å": 1.2, "r²SCAN": 89.04, "LDA": 86.62, "PBE0": 89.18, "ωB97M-V": 89.47, "Hartree–Fock": 91.83, "MP2": 89.29, "CCSD(T)": 90.04, "ZBL": 123.0, "Kr–C": 86.49, "Molière": 111.8}, {"distance_Å": 1.3, "r²SCAN": 56.63, "LDA": 54.55, "PBE0": 56.79, "ωB97M-V": 57.03, "Hartree–Fock": 59.29, "MP2": 56.7, "CCSD(T)": 57.45, "ZBL": 83.97, "Kr–C": 55.65, "Molière": 70.18}, {"distance_Å": 1.4, "r²SCAN": 36.03, "LDA": 34.2, "PBE0": 36.2, "ωB97M-V": 36.4, "Hartree–Fock": 38.6, "MP2": 36.03, "CCSD(T)": 36.75, "ZBL": 58.28, "Kr–C": 36.07, "Molière": 44.32}, {"distance_Å": 1.5, "r²SCAN": 22.72, "LDA": 21.1, "PBE0": 22.9, "ωB97M-V": 23.07, "Hartree–Fock": 25.2, "MP2": 22.72, "CCSD(T)": 23.38, "ZBL": 41.07, "Kr–C": 23.52, "Molière": 28.13}, {"distance_Å": 1.6, "r²SCAN": 14.06, "LDA": 12.61, "PBE0": 14.24, "ωB97M-V": 14.39, "Hartree–Fock": 16.43, "MP2": 14.08, "CCSD(T)": 14.67, "ZBL": 29.35, "Kr–C": 15.41, "Molière": 17.93}, {"distance_Å": 1.8, "r²SCAN": 4.779, "LDA": 3.613, "PBE0": 4.938, "ωB97M-V": 5.056, "Hartree–Fock": 6.888, "MP2": 4.86, "CCSD(T)": 5.289, "ZBL": 15.54, "Kr–C": 6.697, "Molière": 7.373}, {"distance_Å": 2.0, "r²SCAN": 1.065, "LDA": 0.092, "PBE0": 1.19, "ωB97M-V": 1.285, "Hartree–Fock": 2.905, "MP2": 1.192, "CCSD(T)": 1.474, "ZBL": 8.551, "Kr–C": 2.949, "Molière": 3.069}, {"distance_Å": 2.2, "r²SCAN": -0.172, "LDA": -1.015, "PBE0": -0.086, "ωB97M-V": -0.011, "Hartree–Fock": 1.16, "MP2": -0.025, "CCSD(T)": 0.142, "ZBL": 4.848, "Kr–C": 1.312, "Molière": 1.29}, {"distance_Å": 2.4, "r²SCAN": -0.364, "LDA": -1.096, "PBE0": -0.292, "ωB97M-V": -0.24, "Hartree–Fock": 0.381, "MP2": -0.188, "CCSD(T)": -0.115, "ZBL": 2.81, "Kr–C": 0.588, "Molière": 0.547}], "closest_approach": {"about": "The turning point of a head-on collision with that energy in the centre-of-mass frame, by interpolating each method's energies.", "values": [{"energy_eV": 1, "distance_Å": {"r²SCAN": 2.006, "LDA": 1.923, "PBE0": 2.018, "ωB97M-V": 2.027, "Hartree–Fock": 2.229, "MP2": 2.019, "CCSD(T)": 2.045, "ZBL": 2.795, "Kr–C": 2.267, "Molière": 2.259}, "formulas'_errors_in_%_of_r²SCAN's_distance": {"ZBL": 39.3, "Kr–C": 13.0, "Molière": 12.6}, "of_the_methods_but_Hartree–Fock": {"spread_in_%_of_r²SCAN's_distance": 6.1, "against_ZBL": "all stop the atoms closer together"}}, {"energy_eV": 3, "distance_Å": {"r²SCAN": 1.872, "LDA": 1.823, "PBE0": 1.879, "ωB97M-V": 1.885, "Hartree–Fock": 1.993, "MP2": 1.877, "CCSD(T)": 1.896, "ZBL": 2.376, "Kr–C": 1.996, "Molière": 2.005}, "formulas'_errors_in_%_of_r²SCAN's_distance": {"ZBL": 26.9, "Kr–C": 6.6, "Molière": 7.1}, "of_the_methods_but_Hartree–Fock": {"spread_in_%_of_r²SCAN's_distance": 3.9, "against_ZBL": "all stop the atoms closer together"}}, {"energy_eV": 10, "distance_Å": {"r²SCAN": 1.667, "LDA": 1.642, "PBE0": 1.67, "ωB97M-V": 1.673, "Hartree–Fock": 1.714, "MP2": 1.668, "CCSD(T)": 1.678, "ZBL": 1.947, "Kr–C": 1.703, "Molière": 1.731}, "formulas'_errors_in_%_of_r²SCAN's_distance": {"ZBL": 16.8, "Kr–C": 2.2, "Molière": 3.9}, "of_the_methods_but_Hartree–Fock": {"spread_in_%_of_r²SCAN's_distance": 2.2, "against_ZBL": "all stop the atoms closer together"}}, {"energy_eV": 30, "distance_Å": {"r²SCAN": 1.44, "LDA": 1.428, "PBE0": 1.441, "ωB97M-V": 1.443, "Hartree–Fock": 1.459, "MP2": 1.44, "CCSD(T)": 1.445, "ZBL": 1.593, "Kr–C": 1.443, "Molière": 1.486}, "formulas'_errors_in_%_of_r²SCAN's_distance": {"ZBL": 10.6, "Kr–C": 0.2, "Molière": 3.2}, "of_the_methods_but_Hartree–Fock": {"spread_in_%_of_r²SCAN's_distance": 1.2, "against_ZBL": "all stop the atoms closer together"}}, {"energy_eV": 100, "distance_Å": {"r²SCAN": 1.175, "LDA": 1.169, "PBE0": 1.175, "ωB97M-V": 1.176, "Hartree–Fock": 1.181, "MP2": 1.175, "CCSD(T)": 1.177, "ZBL": 1.254, "Kr–C": 1.167, "Molière": 1.224}, "formulas'_errors_in_%_of_r²SCAN's_distance": {"ZBL": 6.7, "Kr–C": -0.6, "Molière": 4.2}, "of_the_methods_but_Hartree–Fock": {"spread_in_%_of_r²SCAN's_distance": 0.7, "against_ZBL": "all stop the atoms closer together"}}, {"energy_eV": 300, "distance_Å": {"r²SCAN": 0.941, "LDA": 0.938, "PBE0": 0.941, "ωB97M-V": 0.941, "Hartree–Fock": 0.944, "MP2": 0.942, "CCSD(T)": 0.943, "ZBL": 0.984, "Kr–C": 0.93, "Molière": 0.993}, "formulas'_errors_in_%_of_r²SCAN's_distance": {"ZBL": 4.6, "Kr–C": -1.2, "Molière": 5.5}, "of_the_methods_but_Hartree–Fock": {"spread_in_%_of_r²SCAN's_distance": 0.5, "against_ZBL": "all stop the atoms closer together"}}, {"energy_eV": 1000, "distance_Å": {"r²SCAN": 0.697, "LDA": 0.696, "PBE0": 0.697, "ωB97M-V": 0.697, "Hartree–Fock": 0.698, "MP2": 0.698, "CCSD(T)": 0.698, "ZBL": 0.728, "Kr–C": 0.693, "Molière": 0.753}, "formulas'_errors_in_%_of_r²SCAN's_distance": {"ZBL": 4.4, "Kr–C": -0.6, "Molière": 7.9}, "of_the_methods_but_Hartree–Fock": {"spread_in_%_of_r²SCAN's_distance": 0.2, "against_ZBL": "all stop the atoms closer together"}}, {"energy_eV": 3000, "distance_Å": {"r²SCAN": 0.511, "LDA": 0.511, "PBE0": 0.511, "ωB97M-V": 0.511, "Hartree–Fock": 0.512, "MP2": 0.511, "CCSD(T)": 0.511, "ZBL": 0.529, "Kr–C": 0.506, "Molière": 0.55}, "formulas'_errors_in_%_of_r²SCAN's_distance": {"ZBL": 3.4, "Kr–C": -1.0, "Molière": 7.5}, "of_the_methods_but_Hartree–Fock": {"spread_in_%_of_r²SCAN's_distance": 0.1, "against_ZBL": "all stop the atoms closer together"}}]}, "momentum_transfer_cross_section": {"about": "The classical scattering integral of 1 − cos θ over the impact area, at that energy in the centre-of-mass frame, by our own quadrature. A calculated curve counts only where it's positive, so the pair's attraction is left out. The nuclear stopping is the energy that the moving atom loses to one at rest, integrated over the impact area, and so is that area times half its loss in a head-on collision. It's for the elements' mean masses, and leaves out electronic stopping.", "values": [{"energy_eV": 100, "area_Å²": {"r²SCAN": 4.94, "LDA": 4.89, "PBE0": 4.94, "ωB97M-V": 4.94, "Hartree–Fock": 4.99, "MP2": 4.94, "CCSD(T)": 4.95, "ZBL": 5.69, "Kr–C": 4.86, "Molière": 5.28}, "formulas'_errors_in_%_of_r²SCAN's_area": {"ZBL": 15.2, "Kr–C": -1.5, "Molière": 6.9}, "nuclear_stopping": {"Se on Hg": {"energy_in_the_laboratory_eV": 139, "eV_Å²": {"r²SCAN": 279.0, "ZBL": 321.0}}, "Hg on Se": {"energy_in_the_laboratory_eV": 354, "eV_Å²": {"r²SCAN": 708.0, "ZBL": 816.0}}}}, {"energy_eV": 300, "area_Å²": {"r²SCAN": 3.24, "LDA": 3.22, "PBE0": 3.24, "ωB97M-V": 3.24, "Hartree–Fock": 3.26, "MP2": 3.25, "CCSD(T)": 3.25, "ZBL": 3.57, "Kr–C": 3.17, "Molière": 3.56}, "formulas'_errors_in_%_of_r²SCAN's_area": {"ZBL": 10.2, "Kr–C": -2.2, "Molière": 9.9}, "nuclear_stopping": {"Se on Hg": {"energy_in_the_laboratory_eV": 418, "eV_Å²": {"r²SCAN": 549.0, "ZBL": 605.0}}, "Hg on Se": {"energy_in_the_laboratory_eV": 1062, "eV_Å²": {"r²SCAN": 1400.0, "ZBL": 1540.0}}}}, {"energy_eV": 1000, "area_Å²": {"r²SCAN": 1.86, "LDA": 1.86, "PBE0": 1.86, "ωB97M-V": 1.86, "Hartree–Fock": 1.87, "MP2": 1.87, "CCSD(T)": 1.87, "ZBL": 2.01, "Kr–C": 1.82, "Molière": 2.13}, "formulas'_errors_in_%_of_r²SCAN's_area": {"ZBL": 8.1, "Kr–C": -2.2, "Molière": 14.3}, "nuclear_stopping": {"Se on Hg": {"energy_in_the_laboratory_eV": 1394, "eV_Å²": {"r²SCAN": 1050.0, "ZBL": 1140.0}}, "Hg on Se": {"energy_in_the_laboratory_eV": 3540, "eV_Å²": {"r²SCAN": 2670.0, "ZBL": 2890.0}}}}, {"energy_eV": 3000, "area_Å²": {"r²SCAN": 1.02, "LDA": 1.02, "PBE0": 1.02, "ωB97M-V": 1.02, "Hartree–Fock": 1.02, "MP2": 1.02, "CCSD(T)": 1.02, "ZBL": 1.11, "Kr–C": 1.01, "Molière": 1.2}, "formulas'_errors_in_%_of_r²SCAN's_area": {"ZBL": 8.0, "Kr–C": -1.3, "Molière": 17.1}, "nuclear_stopping": {"Se on Hg": {"energy_in_the_laboratory_eV": 4181, "eV_Å²": {"r²SCAN": 1730.0, "ZBL": 1870.0}}, "Hg on Se": {"energy_in_the_laboratory_eV": 10620, "eV_Å²": {"r²SCAN": 4410.0, "ZBL": 4760.0}}}}]}, "electronic_states": {"about": "In r²SCAN. The screening is the energy as a share of the bare nuclei's repulsion. The spin is the excess of electrons with one spin over those with the other, or 2S. Where S² is well over S(S + 1), the determinant mixes several spin states, and its spin needn't be the true ground state's. Other methods' spins are given where their lowest configuration's differs. A dipole is positive if the second atom's end is. The next configuration's energy is over the lowest's, and is given only where one that was run lies within 1 eV. It has to differ in its numbers of σ, π, δ or φ electrons, or of doubly filled orbitals.", "values": [{"distance_Å": 0.35, "screening": 0.0834, "electrons": "40 σ, 48 π, 20 δ, 6 φ", "spin": 0, "S²": 1.0, "highest_filled_level_eV": -4.38, "dipole_D": -3.82, "spin_in_other_methods": {"LDA": 2, "PBE0": 2, "ωB97M-V": 2, "Hartree–Fock": 2}, "next_configuration_eV": 0.3, "starts_tried": 26}, {"distance_Å": 0.4, "screening": 0.0657, "electrons": "41 σ, 48 π, 20 δ, 5 φ", "spin": 2, "S²": 2.0, "highest_filled_level_eV": -4.25, "dipole_D": -4.06, "next_configuration_eV": 0.41, "starts_tried": 20}, {"distance_Å": 0.45, "screening": 0.0522, "electrons": "41 σ, 48 π, 21 δ, 4 φ", "spin": 2, "S²": 2.02, "highest_filled_level_eV": -2.99, "dipole_D": -1.31, "spin_in_other_methods": {"LDA": 0, "ωB97M-V": 0}, "next_configuration_eV": 0.42, "starts_tried": 19}, {"distance_Å": 0.5, "screening": 0.0413, "electrons": "42 σ, 48 π, 20 δ, 4 φ", "spin": 0, "S²": 0.0, "highest_filled_level_eV": -3.36, "dipole_D": 2.85, "next_configuration_eV": 0.52, "starts_tried": 13}, {"distance_Å": 0.6, "screening": 0.0263, "electrons": "42 σ, 48 π, 20 δ, 4 φ", "spin": 0, "S²": 0.77, "highest_filled_level_eV": -2.92, "dipole_D": 2.47, "spin_in_other_methods": {"Hartree–Fock": 2, "MP2": 2, "CCSD(T)": 2}, "next_configuration_eV": 0.79, "starts_tried": 13}, {"distance_Å": 0.7, "screening": 0.0176, "electrons": "42 σ, 48 π, 20 δ, 4 φ", "spin": 0, "S²": 0.71, "highest_filled_level_eV": -3.06, "dipole_D": 1.15, "spin_in_other_methods": {"Hartree–Fock": 2}, "next_configuration_eV": 0.18, "starts_tried": 13}, {"distance_Å": 0.8, "screening": 0.0122, "electrons": "42 σ, 48 π, 20 δ, 4 φ", "spin": 0, "S²": 0.0, "highest_filled_level_eV": -3.29, "dipole_D": -0.41, "spin_in_other_methods": {"Hartree–Fock": 2}, "starts_tried": 7}, {"distance_Å": 0.9, "screening": 0.00841, "electrons": "42 σ, 48 π, 20 δ, 4 φ", "spin": 0, "S²": 0.0, "highest_filled_level_eV": -5.43, "dipole_D": -1.28, "starts_tried": 5}, {"distance_Å": 1.0, "screening": 0.00577, "electrons": "42 σ, 48 π, 20 δ, 4 φ", "spin": 0, "S²": 0.0, "highest_filled_level_eV": -7.05, "dipole_D": -0.49, "starts_tried": 5}, {"distance_Å": 1.1, "screening": 0.00396, "electrons": "42 σ, 48 π, 20 δ, 4 φ", "spin": 0, "S²": 0.0, "highest_filled_level_eV": -6.73, "dipole_D": 0.28, "starts_tried": 5}, {"distance_Å": 1.2, "screening": 0.00273, "electrons": "42 σ, 48 π, 20 δ, 4 φ", "spin": 0, "S²": 0.0, "highest_filled_level_eV": -6.49, "dipole_D": 0.87, "starts_tried": 5}, {"distance_Å": 1.3, "screening": 0.00188, "electrons": "42 σ, 48 π, 20 δ, 4 φ", "spin": 0, "S²": 0.0, "highest_filled_level_eV": -6.31, "dipole_D": 1.33, "starts_tried": 5}, {"distance_Å": 1.4, "screening": 0.00129, "electrons": "42 σ, 48 π, 20 δ, 4 φ", "spin": 0, "S²": 0.0, "highest_filled_level_eV": -6.19, "dipole_D": 1.71, "starts_tried": 7}, {"distance_Å": 1.5, "screening": 0.00087, "electrons": "42 σ, 48 π, 20 δ, 4 φ", "spin": 0, "S²": 0.0, "highest_filled_level_eV": -6.11, "dipole_D": 2.04, "starts_tried": 7}, {"distance_Å": 1.6, "screening": 0.000574, "electrons": "42 σ, 48 π, 20 δ, 4 φ", "spin": 0, "S²": 0.0, "highest_filled_level_eV": -6.05, "dipole_D": 2.36, "starts_tried": 7}, {"distance_Å": 1.8, "screening": 0.00022, "electrons": "42 σ, 48 π, 20 δ, 4 φ", "spin": 0, "S²": 0.0, "highest_filled_level_eV": -5.93, "dipole_D": 2.94, "starts_tried": 7}, {"distance_Å": 2.0, "screening": 5.44e-05, "electrons": "42 σ, 48 π, 20 δ, 4 φ", "spin": 0, "S²": 0.0, "highest_filled_level_eV": -5.8, "dipole_D": 3.47, "next_configuration_eV": 0.96, "starts_tried": 7}, {"distance_Å": 2.2, "screening": -9.68e-06, "electrons": "42 σ, 48 π, 20 δ, 4 φ", "spin": 0, "S²": 0.0, "highest_filled_level_eV": -5.65, "dipole_D": 3.9, "spin_in_other_methods": {"Hartree–Fock": 2}, "next_configuration_eV": 0.44, "starts_tried": 7}, {"distance_Å": 2.4, "screening": -2.23e-05, "electrons": "43 σ, 47 π, 20 δ, 4 φ", "spin": 2, "S²": 2.01, "highest_filled_level_eV": -5.6, "dipole_D": 0.93, "spin_in_other_methods": {"LDA": 0, "PBE0": 0, "ωB97M-V": 0, "MP2": 0, "CCSD(T)": 0}, "next_configuration_eV": 0.02, "starts_tried": 12}]}, "convergence_with_the_basis": [{"distance_Å": 0.5, "r²SCAN_eV": {"double_zeta": 3266.1, "triple_zeta": 3237.3, "quadruple_zeta": 3233.1}, "triple_over_quadruple_in_%": 0.1}, {"distance_Å": 0.9, "r²SCAN_eV": {"double_zeta": 369.3, "triple_zeta": 366.0, "quadruple_zeta": 364.2}, "triple_over_quadruple_in_%": 0.5}, {"distance_Å": 1.4, "r²SCAN_eV": {"double_zeta": 36.62, "triple_zeta": 36.03, "quadruple_zeta": 35.85}, "triple_over_quadruple_in_%": 0.5}, {"distance_Å": 1.8, "r²SCAN_eV": {"double_zeta": 4.932, "triple_zeta": 4.779, "quadruple_zeta": 4.742}, "triple_over_quadruple_in_%": 0.8}], "against_VASP": {"about": "How close VASP's PAW files can come. These are other runs than those above: r²SCAN without spin and with Fermi smearing of 0.3 eV, for the pair and its atoms, so that both codes treat spin and occupations alike. The values are free energies. VASP had its PBE-made files, a cubic box of 11 Å and the stated cutoff. Its error is against PySCF with all electrons, and includes those of its frozen cores, its overlapping spheres, its cutoff and its box, and that of PySCF's basis. The box's reached 3.5% in tests with Cs, at 3 eV. VASP's error is given as a percentage only where the all-electron repulsion is over 3 eV. A null is a run that didn't converge or finish, as VASP's may not where its spheres overlap far.", "values": [{"distance_Å": 1.1, "all_electrons_eV": 140.9, "VASP_eV": {"Se and Hg at 400 eV": 104.0, "Se_sv_GW and Hg_sv_GW at 900 eV": 152.5}, "error_in_%": {"Se and Hg at 400 eV": -26.2, "Se_sv_GW and Hg_sv_GW at 900 eV": 8.3}}, {"distance_Å": 1.2, "all_electrons_eV": 88.84, "VASP_eV": {"Se and Hg at 400 eV": 72.52, "Se_sv_GW and Hg_sv_GW at 900 eV": 92.58}, "error_in_%": {"Se and Hg at 400 eV": -18.4, "Se_sv_GW and Hg_sv_GW at 900 eV": 4.2}}, {"distance_Å": 1.3, "all_electrons_eV": 56.43, "VASP_eV": {"Se and Hg at 400 eV": 49.92, "Se_sv_GW and Hg_sv_GW at 900 eV": 57.63}, "error_in_%": {"Se and Hg at 400 eV": -11.5, "Se_sv_GW and Hg_sv_GW at 900 eV": 2.1}}, {"distance_Å": 1.4, "all_electrons_eV": 35.82, "VASP_eV": {"Se and Hg at 400 eV": 33.69, "Se_sv_GW and Hg_sv_GW at 900 eV": 36.31}, "error_in_%": {"Se and Hg at 400 eV": -6.0, "Se_sv_GW and Hg_sv_GW at 900 eV": 1.3}}, {"distance_Å": 1.5, "all_electrons_eV": 22.51, "VASP_eV": {"Se and Hg at 400 eV": 22.14, "Se_sv_GW and Hg_sv_GW at 900 eV": 22.75}, "error_in_%": {"Se and Hg at 400 eV": -1.6, "Se_sv_GW and Hg_sv_GW at 900 eV": 1.0}}, {"distance_Å": 1.6, "all_electrons_eV": 13.84, "VASP_eV": {"Se and Hg at 400 eV": 14.08, "Se_sv_GW and Hg_sv_GW at 900 eV": 13.96}, "error_in_%": {"Se and Hg at 400 eV": 1.7, "Se_sv_GW and Hg_sv_GW at 900 eV": 0.8}}, {"distance_Å": 1.8, "all_electrons_eV": 4.534, "VASP_eV": {"Se and Hg at 400 eV": 4.847, "Se_sv_GW and Hg_sv_GW at 900 eV": 4.564}, "error_in_%": {"Se and Hg at 400 eV": 6.9, "Se_sv_GW and Hg_sv_GW at 900 eV": 0.7}}, {"distance_Å": 2.0, "all_electrons_eV": 0.747, "VASP_eV": {"Se and Hg at 400 eV": 0.91, "Se_sv_GW and Hg_sv_GW at 900 eV": 0.764}}, {"distance_Å": 2.2, "all_electrons_eV": -0.624, "VASP_eV": {"Se and Hg at 400 eV": -0.539, "Se_sv_GW and Hg_sv_GW at 900 eV": -0.607}}, {"distance_Å": 2.4, "all_electrons_eV": -0.978, "VASP_eV": {"Se and Hg at 400 eV": -0.926, "Se_sv_GW and Hg_sv_GW at 900 eV": -0.961}}]}, "run_times": ["a free atom's levels in PySCF, in r²SCAN and then Hartree–Fock, to choose its frozen core, 2 runs (1 atoms): 7 to 8 s each on 16 vCPUs (AMD EPYC).", "all-electron runs of a free atom in PySCF: a search of its configurations in r²SCAN, and then LDA, PBE0, ωB97M-V, Hartree–Fock, MP2 and CCSD(T), 2 runs (1 atoms): 16 to 48 s each on 16 vCPUs (AMD EPYC, Intel Xeon).", "all-electron runs of the pair at each distance in PySCF: a search of its configurations in r²SCAN, and then LDA, PBE0, ωB97M-V, Hartree–Fock, MP2 and CCSD(T) (2 atoms): 4,222 s on 32 vCPUs (AMD EPYC).", "a search of the pair's configurations, in all-electron Hartree–Fock in PySCF (2 atoms): 1,491 s on 32 vCPUs (AMD EPYC).", "all-electron r²SCAN single points without spin in PySCF, of the pair and its atoms (2 atoms): 193 s on 16 vCPUs (AMD EPYC)."]}